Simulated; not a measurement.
{"formula": "Ca2GaGe", "space_group": "Amm2", "property": "orbital make-up of the electronic states", "method": {"name": "r²SCAN, with Löwdin's projections of the states", "program": "our DFT code", "known_error": "In our tests on 61 crystals, our DFT code and VASP agreed within 0.05 eV on a centre and 1 point on a share nine times in ten, but another choice of orbitals often changes a share by 10 to 60% of itself, and typically moves a centre by 0.1 eV, or by 0.3 for an early metal's d and 0.7 for a metal's p."}, "notes": ["Our DFT code projects the states on free atoms' orbitals, made orthogonal by Löwdin's method, and our own script averages over energy, so counts and shares are approximate.", "A shell's centre is the mean energy of the middle 80% of its filled states, over all its element's atoms, and its marks are the means around their 10% and 90% points. Its count includes its share of the bonds, so a formally empty shell has one too.", "Energies are from the Fermi level, and states are counted down to −17 eV. A shell may have gaps between its marks, so its centre is a mean and needn't be a level. Weight in a distant band can pull a mark far out, and the centre too.", "Densities of states are of both spins, and are converged to about 5%, except beside narrow peaks and in dips. Those at the Fermi level are averaged over about 0.1 eV, so beside a steep edge they take in its tail.", "The rest of the states lies in shells that aren't named, such as most elements' outer s, or in no orbital, as between the atoms. Most metals' empty p shells aren't projected on, so their neighbours' counts and shares take in part of that weight.", "The empty d shell of Ca is projected on for the shares, and not for the counts.", "The d shell of Ca is wide enough to take in part of the neighbours' states, so its weight at the Fermi level can be too high."], "values": {"filled_shells": {"Ga 4s": {"electrons_per_atom": 1.4, "centre_eV": -5.95, "lower_mark_eV": -9.2, "upper_mark_eV": -2.5}, "Ga 4p": {"electrons_per_atom": 2.8, "centre_eV": -1.82, "lower_mark_eV": -6.3, "upper_mark_eV": -0.4}, "Ge 4s": {"electrons_per_atom": 1.5, "centre_eV": -8.09, "lower_mark_eV": -9.4, "upper_mark_eV": -4.3}, "Ge 4p": {"electrons_per_atom": 3.7, "centre_eV": -1.92, "lower_mark_eV": -4.9, "upper_mark_eV": -0.6}}, "states_at_the_fermi_level_per_eV_per_atom": 0.26, "mean_states_per_eV_per_atom_in_ranges_from_the_fermi_level": {"−1.5 to 0 eV": 0.62, "−0.3 to 0 eV": 0.33, "0 to 0.3 eV": 0.23, "0 to 1.5 eV": 0.42}, "shares_at_the_fermi_level_percent": {"Ca 3d": 43, "Ga 4p": 35, "Ge 4p": 17, "Ga 4s": 1, "the rest": 4}, "states_at_the_fermi_level_per_eV_per_atom_of_its_element": {"Ca 3d": 0.22, "Ga 4s": 0.011, "Ga 4p": 0.36, "Ge 4s": 0.002, "Ge 4p": 0.17}}, "structure": {"cell": {"a": 4.132, "b": 4.445, "c": 11.043}, "sites": [["Ca", "2a", 0, 0, 0], ["Ca", "2b", 0.5, 0, 0.2793], ["Ga", "2a", 0, 0, 0.7082], ["Ge", "2b", 0.5, 0, 0.5674]], "relaxed_in": "r²SCAN", "starting_structure": "a calculated one, made by putting other elements into a structure from the Materials Project or the Crystallography Open Database and relaxing it with the learned potential PET-OMat"}, "ground_state": {"method": "r²SCAN", "program": "our DFT code", "energy_above_hull_meV_per_atom": 0, "magnetic_order": "none"}, "notes_on_the_results": {"notes": ["Within 1.5 eV of the Fermi level the density of states, per eV and atom and averaged over about 0.1 eV, is highest (1.15) at −0.95 eV. It stays above half of that from −1.33 to −0.68 eV. Within 1.5 eV of the Fermi level it is lowest (0.23) at +0.15 eV."]}, "run_times": {"this_property": ["Our DFT code, r²SCAN single point with density of states, 2 runs (4 atoms, 9×9×9 k-mesh, 16×16×16 k-mesh for the density of states): 20 to 25 s each on 16 vCPUs (AMD EPYC).", "Of these, the runs added for the analysis of the shells (methods run: r²SCAN) used 6.7 vCPU-minutes.", "Of these, the runs added for the analysis of the Fermi level (methods run: r²SCAN) used 5.3 vCPU-minutes.", "A calculation may also rest on runs that weren't added for it."]}}